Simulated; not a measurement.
{"formula": "CeAu2In4", "space_group": "Pnma", "property": "relaxed structure and formation energy", "method": {"name": "r²SCAN", "program": "our DFT code", "known_error": "On alloys and other crystals with few anions or none in our tests, it missed measured formation enthalpies by 0.05 eV per atom and volumes by 1.5% on average. Its competing phases and elements may have used any of our builds. Put on one zero, their energies agreed within 0.13 meV per atom in nine of ten, but about one magnetic run in fifty ended in another state."}, "notes": ["A learned potential took the relaxation's first steps, and DFT finished it. No distortion of lower symmetry was looked for, except any that an order of spins or orbitals brings, so the crystal may be unstable against one.", "The values with spin–orbit coupling rest on a further run, with no atom moved and the spins started along c. All the others leave it out. In our tests on six compounds, our DFT code and VASP differed by 0.01 eV per atom on average in the coupling's effect on the formation energy.", "The hull is built from a list of measured and predicted phases of these elements, in the same method. Most of those were relaxed by a learned potential and then loosely by DFT, which in a few left the potential's cell as it was.", "In our tests the cohesive energies of 22 transition metals missed by 0.4 eV per atom on average, and a compound carries its elements' errors in proportion.", "The states at the Fermi level are averaged over about 0.1 eV.", "A label such as Au1 counts that element's sites, in the structure's order.", "The formation energy is relative to fcc Ce, fcc Au and tetragonal In.", "Our list of phases has no other structure of this formula, so none was compared.", "r²SCAN leaves the 4f electron of trivalent Ce at the Fermi level, which can make an insulator a metal. A partly filled 4f shell has several states in r²SCAN, and a calculation can end in one that is up to 0.1 eV per atom above the lowest.", "r²SCAN can give a metal moments that are too large, or that the real one lacks, and can choose the wrong order.", "The moment on Ce is the spin alone, without the orbital moment, which opposes the spin and is usually larger."], "caution": "Some of these results are doubtful; see the notes after them.", "values": {"formation_energy_eV_per_atom": -0.527, "energy_above_hull_meV_per_atom": 0, "cohesive_energy_eV_per_atom": 3.44, "band_gap_eV": 0.0, "states_at_fermi_level_per_eV_per_atom": 0.34, "unenhanced_sommerfeld_coefficient_mJ_per_K2_per_mol_of_atoms": 0.81, "density_g_per_cm3": 10.15, "volume_Å3_per_atom": 23.21, "magnetic_order": "ferrimagnetic", "kind_of_order_is_decided_in_this_method": false, "net_moment_μB_per_formula_unit": 0.54, "formation_energy_with_spin_orbit_eV_per_atom": -0.542, "band_gap_with_spin_orbit_eV": 0.0, "states_at_fermi_level_with_spin_orbit_per_eV_per_atom": 0.35, "dimensions_of_bonding": 3, "is_polar": false, "nearest_neighbours_Å": {"Au–In": 2.8, "Ce–In": 3.3}, "neighbours": {"Ce": "10 In at 3.30 to 3.69 Å and 4 Au (2 at 3.44 and 2 at 3.54 Å)", "Au1": "7 In at 2.82 to 2.88 Å and 2 Ce at 3.54 Å", "Au2": "7 In at 2.80 to 3.00 Å and 2 Ce at 3.44 Å", "In1": "4 Au (1 at 2.81, 1 at 2.82 and 2 at 3.00 Å), 9 In at 3.15 to 3.79 Å and 1 Ce at 3.69 Å", "In2 and In4": "3 Au at 2.81 to 2.88 Å, 4 In at 2.99 to 3.44 Å and 3 Ce at 3.30 to 3.52 Å", "In3": "4 Au (1 at 2.80, 1 at 2.85 and 2 at 2.88 Å), 5 In (1 at 3.05, 2 at 3.38 and 2 at 3.42 Å) and 3 Ce (2 at 3.36 and 1 at 3.56 Å)"}, "lowest_mixture_of_other_formulas": [{"formula": "AuIn2", "space_group": "Fm-3m", "share_of_atoms": 0.5, "formation_energy_eV_per_atom": -0.312, "structure_is_from": "the Materials Project"}, {"formula": "CeAuIn", "space_group": "P-62m", "share_of_atoms": 0.321, "formation_energy_eV_per_atom": -0.801, "structure_is_from": "the Materials Project"}, {"formula": "Ce3AuIn11", "space_group": "P4/mmm", "share_of_atoms": 0.179, "formation_energy_eV_per_atom": -0.498, "structure_is_by_analogy": true}], "energy_above_that_mixture_meV_per_atom": -24}, "measured": ["Measured at an unlisted temperature: a = 18.514 Å, b = 4.662 Å and c = 7.389 Å (Salvador et al., Inorganic Chemistry, 2007; COD 4333317). The relaxed volume is 1.9% larger. In the measured cell, the relaxed fractional coordinates put every atom within 0.06 Å of its measured place.", "Measured: volume 22.78 Å³/atom (293 K, diffraction)."], "structure": {"cell": {"a": 18.519, "b": 4.698, "c": 7.47}, "sites": [["Ce", "4c", 0.1406, 0.25, 0.0241], ["Au", "4c", 0.2164, 0.25, 0.5345], ["Au", "4c", 0.4629, 0.25, 0.742], ["In", "4c", 0.0657, 0.25, 0.4817], ["In", "4c", 0.3104, 0.25, 0.2352], ["In", "4c", 0.3155, 0.25, 0.8265], ["In", "4c", 0.4645, 0.25, 0.357]], "relaxed_in": "r²SCAN", "before_relaxation": {"source": "a measured one from the Crystallography Open Database", "space_group": "Pnma", "cell": {"a": 18.514, "b": 4.662, "c": 7.389}, "sites": [["Ce", "4c", 0.1412, 0.25, 0.0208], ["Au", "4c", 0.2178, 0.25, 0.5314], ["Au", "4c", 0.4621, 0.25, 0.7433], ["In", "4c", 0.0676, 0.25, 0.4875], ["In", "4c", 0.3112, 0.25, 0.2318], ["In", "4c", 0.3156, 0.25, 0.8234], ["In", "4c", 0.4652, 0.25, 0.3536]]}}, "notes_on_the_results": {"notes": ["By learned potentials' estimate, a mixture with Ce₂Au₃In₅ (space group Pnma), which is not calculated here, lies about 14 meV per atom below the lowest calculated mixture of competing phases. Such an estimate is often off by about 10 meV per atom. The estimate rests on a structure that a learned potential relaxed, and DFT didn't.", "The relaxed crystal is itself among the listed phases, one from the Materials Project, and the Materials Project or the COD lists a sample in its space group.", "The magnetic order is undecided, since the lowest states are too close to rank with confidence."]}, "run_times": {"relaxation_and_ground_state": ["The learned potential PET-MAD, first guess at the structure, which DFT may not use (28 atoms): 15 s on 4 vCPUs (AMD EPYC).", "Our DFT code, r²SCAN single point (28 atoms, 18 k-points, spin-polarised): 5.5 min on 4 vCPUs (AMD EPYC).", "Our DFT code, r²SCAN single point, 9 runs (spin-polarised): from 2.4 min (28 atoms, 96 k-points, light settings) to 8.5 min (56 atoms, 40 k-points, light settings) on 16 vCPUs, summing to 42 min.", "Our DFT code, r²SCAN single point, 6 runs (spin-polarised): from 4.2 min (56 atoms, 40 k-points, light settings) to 1.9 h (56 atoms, 96 k-points) on 32 vCPUs, summing to 4.2 h.", "Our DFT code, r²SCAN relaxation (28 atoms, 80 k-points, spin-polarised, 8 steps): 30 min on 16 vCPUs (Intel Xeon).", "Our DFT code, r²SCAN single point (28 atoms, 80 k-points, light settings): 13 s on 16 vCPUs (AMD EPYC).", "Our DFT code, r²SCAN single point, with its SCF unconverged (56 atoms, 96 k-points, spin-polarised): 40 min on 32 vCPUs (Intel Xeon).", "Our DFT code, r²SCAN single point, with its SCF unconverged, 2 runs (28 atoms, 192 k-points, spin-polarised): 18 to 41 min each on 16 vCPUs.", "Our DFT code, r²SCAN single point with band energies, 2 runs (28 atoms, 192 k-points, bands at 141 k-points, spin-polarised): 57 to 88 min each on 16 vCPUs (Intel Xeon).", "Our DFT code, r²SCAN single point with band energies, with its SCF unconverged (28 atoms, 192 k-points, bands at 141 k-points, spin-polarised): 65 min on 16 vCPUs (Intel Xeon).", "Our DFT code, r²SCAN single point with density of states (28 atoms, 30 k-points, 240-point k-mesh for the density of states, spin-polarised): 17 min on 16 vCPUs (Intel Xeon).", "Our DFT code, r²SCAN+SOC single point with density of states, with its SCF unconverged (28 atoms, 30 k-points, 240-point k-mesh for the density of states): 2.4 h on 16 vCPUs (Intel Xeon).", "Our DFT code, r²SCAN+SOC single point with density of states (28 atoms, 30 k-points, 240-point k-mesh for the density of states): 2.2 h on 32 vCPUs (Intel Xeon).", "Together these used 362 vCPU-hours."]}}